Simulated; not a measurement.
{"formula": "GaAl4P5", "space_group": "Imm2", "property": "second-order optical susceptibility", "method": {"name": "r²SCAN perturbation theory to third order, for the electrons at low frequency with the ions held", "program": "The DFT code, with our own scripts for the figures over directions", "known_error": "In our tests on 17 crystals with gaps over 1.5 eV in r²SCAN, a main entry was typically 15% from the one measured with infrared light and at worst 3 times it, in NaNO₂, and small entries were far rougher."}, "notes": ["The response has local fields but no excitons, and keeps r²SCAN's own gap, which is about 1.9 eV on its k-mesh, though a mesh can miss the band edges.", "d is half of χ⁽²⁾, in Voigt's notation with x, y and z along a, b and c. Symmetry, and Kleinman's at low frequency, gives the entries that aren't listed, and all change sign in the inverted crystal.", "A powder's d is Kurtz and Perry's root mean square over orientations, which ignores phase matching. The largest d is a size, without its sign.", "A direction in square brackets is a lattice vector's.", "The remaining notes are on the crystal's structure and ground state.", "The gap in r²SCAN is typically 20 to 30% too narrow, by our tests."], "values": {"powder_d_pm_per_V": 17.3, "largest_d_with_pump_and_harmonic_polarised_alike_pm_per_V": 24.2, "light_polarised_for_that_d": "along [201]", "d_pm_per_V": {"d31": 20.9, "d32": -20.1, "d33": 0.46}, "refractive_indices_for_light_polarised": {"along a": 2.78, "along b": 2.775, "along c": 2.776}, "miller_ratio_pm_per_V": 0.057}, "structure": {"cell": {"a": 3.872, "b": 19.351, "c": 5.47}, "sites": [["Ga", "2a", 0, 0, 0], ["Al", "4d", 0, 0.1998, 0.0001], ["Al", "4d", 0, 0.4002, 0], ["P", "2b", 0, 0.5, 0.7496], ["P", "4d", 0, 0.0998, 0.7497], ["P", "4d", 0, 0.3, 0.7501]], "relaxed_in": "r²SCAN", "starting_structure": "a guess, made by putting other elements into another crystal's structure, and relaxing or resizing it with learned potentials"}, "ground_state": {"method": "r²SCAN", "program": "dft", "energy_above_hull_meV_per_atom": 2, "magnetic_order": "none"}, "notes_on_the_results": {"notes": ["Miller's ratio is the powder's d over the cube of the mean linear susceptibility. The run bounds its own numerical error at 0.75 pm/V in an entry of d."]}, "run_times": {"this_property": ["r²SCAN DFPT Raman tensors and χ⁽²⁾ with their ground state (10 atoms, 64 k-points, 1,792-point k-mesh for the field's response in a reduced basis): 39 min on 32 vCPUs (AMD EPYC)."]}}